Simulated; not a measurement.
{"formula": "BaRuV2O8", "space_group": "P-3", "property": "orbital make-up of the electronic states", "method": {"name": "r²SCAN, with Löwdin's projections of the states", "program": "our DFT code", "known_error": "In our tests on 61 crystals, our DFT code and VASP agreed within 0.05 eV on a centre and 1 point on a share nine times in ten, but another choice of orbitals often changes a share by 10 to 60% of itself, and typically moves a centre by 0.1 eV, or by 0.3 for an early metal's d and 0.7 for a metal's p."}, "notes": ["Our DFT code projects the states on free atoms' orbitals, made orthogonal by Löwdin's method, and our own script averages over energy, so counts and shares are approximate.", "A shell's centre is the mean energy of the middle 80% of its filled states, over all its element's atoms, and its marks are the means around their 10% and 90% points. Its count includes its share of the bonds, so a formally empty shell has one too.", "What a shell has below the lowest energy that is counted, as in the 2s bands of N, O and F, is left out, so its count can be short.", "Energies are from the valence-band top, and states are counted down to −12 eV, or −17 for Ba 5p. A shell may have gaps between its marks, so its centre is a mean and needn't be a level. Weight in a distant band can pull a mark far out, and the centre too.", "The shares of the highest filled and the lowest empty state are means over any states that are degenerate with them. Those within 0.3 eV can differ, since a flatter band nearby can outweigh that state.", "The rest of the states lies in shells that aren't named, such as most elements' outer s, or in no orbital, as between the atoms. Most metals' empty p shells aren't projected on, so their neighbours' counts and shares take in part of that weight.", "The empty d shell of Ba is projected on for the shares, and not for the counts.", "The d shell of Ba is wide enough to take in part of the neighbours' states, so its weight in the filled states can be too high.", "These states are calculated without spin–orbit coupling, which would split Ba 5p.", "The remaining notes are on the crystal's structure and ground state.", "r²SCAN can choose the wrong magnetic order, or give one to a crystal that really has none."], "caution": "The crystal's structure or ground state is in some doubt; see the notes after the results.", "structure": {"cell": {"a": 5.33, "c": 7.288}, "sites": [["Ba", "1a", 0, 0, 0], ["Ru", "1b", 0, 0, 0.5], ["V", "2d", "1/3", "2/3", 0.2681], ["O", "2d", "1/3", "2/3", 0.0416], ["O", "6g", 0.0772, 0.32, 0.335]], "relaxed_in": "r²SCAN", "starting_structure": "a calculated one from the Alexandria database"}, "values": {"filled_shells": {"Ba 5p": {"electrons_per_atom": 5.9, "centre_eV": -11.95, "lower_mark_eV": -12.0, "upper_mark_eV": -11.5}, "Ru 4d": {"electrons_per_atom": 5.7, "centre_eV": -3.98, "lower_mark_eV": -6.9, "upper_mark_eV": -0.3}, "V 3d": {"electrons_per_atom": 3.0, "centre_eV": -4.6, "lower_mark_eV": -6.4, "upper_mark_eV": -2.8}, "O 2p": {"electrons_per_atom": 4.8, "centre_eV": -3.85, "lower_mark_eV": -6.2, "upper_mark_eV": -2.1}}, "shares_within_0.3_eV_of_the_valence_band_top_percent": {"Ru 4d": 61, "O 2p": 25, "V 3d": 11, "Ba 5d": 1, "the rest": 2}, "shares_within_0.3_eV_of_the_conduction_band_bottom_percent": {"Ru 4d": 60, "O 2p": 23, "V 3d": 14, "Ba 5d": 1, "the rest": 2}, "shares_of_the_highest_filled_state_percent": {"Ru 4d": 61, "O 2p": 27, "V 3d": 9, "Ba 5d": 1, "the rest": 2}, "shares_of_the_lowest_empty_state_percent": {"Ru 4d": 60, "O 2p": 19, "V 3d": 18, "Ba 5d": 1, "the rest": 2}}, "ground_state": {"method": "r²SCAN", "program": "our DFT code", "energy_above_hull_meV_per_atom": 39, "magnetic_order": "antiferromagnetic"}, "notes_on_the_results": {"notes": ["The highest energy at which Ba 5p holds most of the states is −11.85 eV, and the next band begins 4.60 eV above that.", "The remaining notes are on the crystal's structure and ground state.", "In its magnetic order, a distortion strains the crystal by up to 0.8% and shifts atoms by up to 0.07 Å, which is averaged out in the structure that is given.", "Without a U, the gap in r²SCAN of a compound with moments on an open d shell can be several times too narrow.", "The ground state leaves out spin–orbit coupling, which is strong on Ru, and can change or remove the moments, and with them the order and any gap."]}, "run_times": {"this_property": ["Our DFT code, r²SCAN single point with density of states, 2 runs (24 atoms, 96 k-points, 539-point k-mesh for the density of states, spin-polarised): 4.3 to 6.3 min each on 16 vCPUs (Intel Xeon).", "Of these, the runs added for the analysis of the shells (methods run: r²SCAN) used 69 vCPU-minutes.", "Of these, the runs added for the analysis of the band edges (methods run: r²SCAN) used 1.7 vCPU-hours.", "A calculation may also rest on runs that weren't added for it."]}}